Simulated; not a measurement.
{"formula": "BaZnFe6O11", "space_group": "R-3m", "property": "electric field gradients and quadrupole couplings", "method": {"name": "r²SCAN+U (U = 2.5 eV on Fe)", "program": "dft", "known_error": "In our tests on 74 crystals, none a known magnet or with a U, 83 quadrupole couplings lay typically 10% from the measured ones, but small ones can be far off, and in four salts with nearly degenerate d orbitals Fe's Mössbauer splittings were mostly 1.6 to 3 times too large."}, "notes": ["The gradients are for atoms at rest. Vzz is the tensor's principal value of largest size. A coupling is the size of eQVzz/h, for the isotope's tabulated quadrupole moment Q (Stone, IAEA, INDC(NDS)-0833, 2021). A site's number counts its element's sites in the structure's order.", "The gradients are those of the magnetic state, whose order, uneven filling of the orbitals or slight distortion can give a site a gradient or an asymmetry that the structure's symmetry forbids. Where it makes a site's atoms differ, the largest is given. An NQR line leaves out the hyperfine field of that order, which would split it.", "The remaining notes are on the crystal's structure and ground state.", "In our tests on oxides, the gap in r²SCAN with a U missed measured ones by 0.5 eV on average, and was about as often too wide as too narrow.", "r²SCAN+U can choose the wrong magnetic order, or give one to a crystal that really has none."], "caution": "Some of these results are doubtful; see the notes after them.", "structure": {"cell": {"a": 5.887, "c": 43.657}, "sites": [["Ba", "6c", 0, 0, 0.2008], ["Zn", "6c", 0, 0, 0.3477], ["Fe", "3a", 0, 0, 0], ["Fe", "3b", 0, 0, 0.5], ["Fe", "6c", 0, 0, 0.124], ["Fe", "6c", 0, 0, 0.4339], ["Fe", "18h", 0.1639, 0.8361, 0.7232], ["O", "6c", 0, 0, 0.0814], ["O", "6c", 0, 0, 0.302], ["O", "18h", 0.153, 0.847, 0.0293], ["O", "18h", 0.158, 0.842, 0.5287], ["O", "18h", 0.1631, 0.8369, 0.2513]], "relaxed_in": "r²SCAN+U (U = 2.5 eV on Fe)", "starting_structure": "a calculated one from the Materials Project"}, "values": {"sites": {"Ba": {"Vzz_1e21_V_per_m2": 3.55, "asymmetry": 0.0, "isotope": "137Ba", "quadrupole_coupling_size_MHz": 20.2, "highest_NQR_line_MHz": 10.1}, "Zn": {"Vzz_1e21_V_per_m2": 1.52, "asymmetry": 0.0, "Vzz_axis": "along c (towards a neighbouring O)", "isotope": "67Zn", "quadrupole_coupling_size_MHz": 4.5, "highest_NQR_line_MHz": 1.35}, "Fe1": {"Vzz_1e21_V_per_m2": -2.01, "asymmetry": 0.0}, "Fe2": {"Vzz_1e21_V_per_m2": -0.53, "asymmetry": 0.0}, "Fe3": {"Vzz_1e21_V_per_m2": 0.65, "asymmetry": 0.01}, "Fe4": {"Vzz_1e21_V_per_m2": 5.28, "asymmetry": 0.0}, "Fe5": {"Vzz_1e21_V_per_m2": 1.5, "asymmetry": 0.09}, "O1": {"Vzz_1e21_V_per_m2": 2.68, "asymmetry": 0.0, "isotope": "17O", "quadrupole_coupling_size_MHz": 1.66, "highest_NQR_line_MHz": 0.498}, "O2": {"Vzz_1e21_V_per_m2": 3.33, "asymmetry": 0.0, "isotope": "17O", "quadrupole_coupling_size_MHz": 2.06, "highest_NQR_line_MHz": 0.618}, "O3": {"Vzz_1e21_V_per_m2": 2.89, "asymmetry": 0.08, "isotope": "17O", "quadrupole_coupling_size_MHz": 1.79, "highest_NQR_line_MHz": 0.537}, "O4": {"Vzz_1e21_V_per_m2": 4.9, "asymmetry": 0.6, "isotope": "17O", "quadrupole_coupling_size_MHz": 3.03, "highest_NQR_line_MHz": 0.857}, "O5": {"Vzz_1e21_V_per_m2": 4.05, "asymmetry": 1.0, "isotope": "17O", "quadrupole_coupling_size_MHz": 2.51, "highest_NQR_line_MHz": 0.663}}}, "ground_state": {"method": "r²SCAN+U", "program": "dft", "energy_above_hull_meV_per_atom": 10, "magnetic_order": "ferrimagnetic"}, "notes_on_the_results": {"notes": ["Where the asymmetry is near 1, Vzz's sign and axis say little.", "The remaining notes are on the crystal's structure and ground state.", "The crystal's relaxation began in space group Cm with 38 atoms in the primitive cell, and ended within 0.03 Å of the higher symmetry of space group R-3m."]}, "run_times": {"this_property": ["r²SCAN+U single point with electric field gradients (38 atoms, 96 k-points, spin-polarised): 5.6 min on 16 vCPUs (Intel Xeon)."]}}